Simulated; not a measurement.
{"material": "amorphous Hf₆₇Al₁₈La₁₅ oxide", "family": "amorphous high-κ oxides", "design": {"base": "Hf", "second": "La", "second_percent": 15, "third": "Al", "third_percent": 18, "fourth": null, "fourth_percent": 0, "nitrogen": 0}, "nominal_atomic_percent": {"Al": 6.35, "Hf": 23.63, "La": 5.29, "O": 64.73}, "method": "One cell of this glass, which learned potentials quenched from the melt and DFT then relaxed. One cell's values scatter about the glass's. Springs kept the hot anions from pairing. So fast a quench leaves more disorder than a real glass has, and the composition may really crystallise or unmix. VASP then calculated the cells in r²SCAN+rVV10 at one k-point, without spin. A learned potential proposes how the ions follow a strain or a field, and directions in which it slides are pinned. That can leave one cell's modulus a fifth too high. The moduli are Voigt's averages, an upper bound. Neighbours are counted within 1.32 times the cation's usual distance to its three nearest anions, and their means are over the cations. The mean bond length averages each kind of bond's median. The formation energy is from the elements' crystals and molecules, with no correction. The electrons' responses are plain r²SCAN's. The spectrum is of independent electrons on a finer mesh, with the empty bands raised by HSE06's shift. Tauc's line is fitted where α is 30,000 to 200,000 per cm, and no gap is given where it ends well below the cells' lowest transitions. The index is at 633 nm, from ε∞ in a finite field, with that spectrum's dispersion.", "check_against_measurements": {"summary": "Against measurements on dense films and bulk glasses of oxides and oxynitrides, this method's mean error, and its root-mean-square error in a change, were: density 1% low and 5% (45 cases); Young's modulus 18% low and 21% (29 cases); index 1% high and 3% (34 cases); dielectric constant κ 3% low and 37% (76 cases); Tauc gap 13% low and 23% (31 cases, and 1 with no value). Over amorphous materials of all sorts, they were 1% high and 2% for 50 bond lengths, and 1% high and 13% for 53 coordination numbers. No formation energy or thermal conductivity was compared.", "properties": {"density": {"bar": "met", "least_change_taken_as_resolved": "12%"}, "Young's modulus": {"bar": "missed, with an error in a change of 21% (23% among films), against a bar of 11% and 64% for predicting no change", "least_change_taken_as_resolved": "26%"}, "refractive index": {"bar": "missed, with an error in a change of 4.1% among films, against a bar of 3.5% and 19% for predicting no change", "least_change_taken_as_resolved": "7%"}, "dielectric constant κ": {"bar": "missed, with an error in a change of 37% (45% among films), against a bar of 15% and 90% for predicting no change", "least_change_taken_as_resolved": "57%"}, "Tauc gap": {"bar": "missed, with an error in a change of 23%, against a bar of 9% and 39% for predicting no change", "least_change_taken_as_resolved": "26%"}, "mean bond length": {"bar": "missed, with an error in a change of 2.7% among films, against a bar of 2% and 22% for predicting no change", "least_change_taken_as_resolved": "4%"}, "mean coordination number": {"bar": "missed, with an error in a change of 13% (15% among films), against a bar of 10% and 69% for predicting no change", "least_change_taken_as_resolved": "17%"}}}, "atoms_in_the_cell": {"Al": 6, "Hf": 24, "La": 6, "O": 66}, "density_g_per_cm3": 7.939, "youngs_modulus_gpa": 125.472, "mean_coordination": 6.222, "mean_bond_length_angstrom": 2.151, "formation_energy_ev_per_atom": -3.662, "static_dielectric_constant": 17.0, "refractive_index": 2.013, "tauc_gap_ev": 5.622, "bulk_modulus_gpa": 109.067, "shear_modulus_gpa": 47.953, "electronic_dielectric_constant": 3.944, "hse06_gap_between_levels_at_gamma_ev": 5.053, "failures": [], "structure_from_the_learned_potential": {"cubic_cell_side_angstrom": 10.994, "positions_angstrom": {"Al": [[3.464, 9.65, 9.949], [2.675, 7.441, 6.46], [10.235, 6.341, 2.519], [5.452, 7.895, 8.418], [1.959, 9.115, 3.709], [5.46, 4.804, 5.544]], "Hf": [[8.88, 10.777, 1.217], [1.45, 4.468, 4.302], [4.475, 10.826, 6.69], [6.234, 5.348, 10.967], [6.102, 0.141, 9.894], [2.138, 0.898, 8.412], [5.621, 8.192, 5.228], [3.989, 2.924, 3.064], [0.19, 4.922, 10.344], [5.393, 3.268, 8.111], [0.814, 8.44, 0.635], [7.95, 9.132, 7.145], [3.579, 2.862, 10.689], [3.246, 6.191, 10.098], [6.829, 2.423, 1.71], [1.613, 0.527, 1.244], [0.153, 9.332, 8.162], [2.363, 4.479, 7.443], [7.825, 5.672, 7.803], [9.968, 3.085, 2.16], [10.271, 3.628, 6.66], [7.711, 8.132, 2.473], [9.172, 0.771, 7.796], [8.633, 3.065, 10.091]], "La": [[0.717, 0.915, 4.792], [3.792, 6.694, 2.782], [7.095, 1.773, 5.096], [4.872, 10.466, 2.298], [10.204, 7.712, 5.301], [8.7, 7.739, 10.216]], "O": [[8.833, 6.827, 3.479], [10.534, 3.128, 10.846], [5.606, 1.485, 3.116], [0.446, 6.202, 3.79], [4.545, 6.285, 0.648], [4.576, 4.592, 9.667], [2.823, 6.345, 8.091], [2.2, 4.31, 10.511], [3.331, 1.734, 1.462], [2.66, 0.442, 6.423], [6.677, 0.6, 0.874], [1.944, 8.051, 2.31], [7.629, 3.991, 0.657], [0.253, 0.583, 7.893], [9.235, 5.299, 9.624], [5.302, 10.265, 4.985], [6.433, 7.191, 7.017], [3.112, 8.219, 4.746], [2.369, 9.786, 0.392], [1.968, 9.912, 8.878], [6.542, 6.663, 9.397], [5.785, 8.324, 3.07], [9.829, 9.779, 6.549], [4.065, 8.02, 9.574], [5.105, 3.575, 1.221], [1.207, 3.357, 6.153], [10.672, 3.556, 4.04], [8.932, 7.47, 7.791], [2.857, 4.628, 2.842], [7.038, 4.101, 9.109], [9.559, 1.827, 5.921], [2.426, 2.492, 4.144], [4.858, 10.084, 0.033], [10.458, 4.96, 1.488], [8.457, 10.071, 2.944], [7.286, 6.692, 1.074], [9.417, 2.8, 8.236], [8.788, 1.808, 0.933], [1.494, 6.594, 10.991], [7.6, 8.573, 5.222], [10.975, 8.193, 9.772], [8.171, 2.745, 3.179], [0.45, 9.574, 4.38], [7.773, 9.268, 0.609], [4.31, 8.533, 6.954], [5.163, 6.307, 4.754], [4.309, 4.384, 6.802], [10.075, 7.715, 1.402], [7.551, 0.145, 6.8], [0.508, 4.52, 8.333], [1.064, 8.099, 6.852], [3.154, 2.739, 8.422], [9.286, 5.28, 6.413], [10.842, 10.347, 0.83], [5.418, 3.635, 4.285], [6.784, 4.24, 6.613], [2.047, 1.398, 10.392], [2.246, 5.73, 5.731], [5.277, 2.011, 9.841], [2.471, 10.694, 2.996], [0.237, 1.537, 2.357], [5.392, 1.64, 6.877], [7.889, 1.226, 9.437], [4.185, 10.907, 8.749], [9.18, 9.968, 8.893], [6.448, 9.407, 8.625]]}}, "structure_relaxed_by_dft": {"cubic_cell_side_angstrom": 10.984, "positions_angstrom": {"Al": [[3.463, 9.644, 9.944], [2.677, 7.421, 6.464], [10.241, 6.342, 2.52], [5.449, 7.89, 8.413], [1.96, 9.102, 3.72], [5.447, 4.785, 5.538]], "Hf": [[8.872, 10.782, 1.21], [1.453, 4.456, 4.305], [4.473, 10.808, 6.693], [6.237, 5.344, 10.968], [6.103, 0.149, 9.878], [2.133, 0.899, 8.409], [5.603, 8.18, 5.209], [3.982, 2.915, 3.056], [0.194, 4.939, 10.323], [5.386, 3.271, 8.106], [0.816, 8.44, 0.633], [7.93, 9.123, 7.121], [3.577, 2.861, 10.673], [3.257, 6.187, 10.083], [6.819, 2.415, 1.696], [1.605, 0.533, 1.241], [0.153, 9.319, 8.161], [2.348, 4.465, 7.452], [7.821, 5.667, 7.802], [9.948, 3.093, 2.167], [10.254, 3.621, 6.624], [7.721, 8.133, 2.481], [9.163, 0.771, 7.785], [8.636, 3.069, 10.078]], "La": [[0.712, 0.892, 4.793], [3.778, 6.684, 2.775], [7.06, 1.733, 5.074], [4.832, 10.448, 2.28], [10.193, 7.671, 5.327], [8.682, 7.745, 10.201]], "O": [[8.835, 6.809, 3.475], [10.537, 3.142, 10.83], [5.594, 1.471, 3.093], [0.47, 6.203, 3.784], [4.545, 6.285, 0.649], [4.576, 4.591, 9.651], [2.852, 6.343, 8.065], [2.198, 4.312, 10.433], [3.331, 1.723, 1.461], [2.655, 0.434, 6.421], [6.682, 0.592, 0.862], [1.952, 8.057, 2.31], [7.628, 3.987, 0.664], [0.251, 0.58, 7.884], [9.222, 5.308, 9.62], [5.31, 10.268, 4.983], [6.433, 7.207, 7.003], [3.124, 8.211, 4.752], [2.383, 9.79, 0.403], [1.958, 9.905, 8.894], [6.537, 6.658, 9.38], [5.773, 8.32, 3.057], [9.815, 9.765, 6.55], [4.067, 8.018, 9.563], [5.093, 3.583, 1.217], [1.212, 3.34, 6.154], [10.643, 3.569, 4.054], [8.933, 7.466, 7.771], [2.856, 4.618, 2.837], [7.034, 4.101, 9.12], [9.535, 1.811, 5.909], [2.411, 2.487, 4.131], [4.871, 10.06, 0.022], [10.458, 4.964, 1.489], [8.465, 10.084, 2.947], [7.286, 6.686, 1.077], [9.407, 2.805, 8.216], [8.783, 1.821, 0.921], [1.51, 6.591, 0.002], [7.589, 8.557, 5.191], [10.967, 8.168, 9.771], [8.156, 2.722, 3.174], [0.446, 9.544, 4.388], [7.77, 9.26, 0.631], [4.313, 8.539, 6.954], [5.144, 6.287, 4.746], [4.292, 4.362, 6.786], [10.068, 7.723, 1.411], [7.535, 0.136, 6.798], [0.485, 4.54, 8.308], [1.073, 8.09, 6.856], [3.161, 2.731, 8.418], [9.27, 5.278, 6.4], [10.835, 10.339, 0.821], [5.411, 3.604, 4.292], [6.764, 4.248, 6.623], [2.045, 1.402, 10.386], [2.231, 5.715, 5.734], [5.268, 2.014, 9.842], [2.45, 10.687, 3.007], [0.22, 1.537, 2.35], [5.392, 1.631, 6.891], [7.884, 1.224, 9.431], [4.171, 10.907, 8.747], [9.174, 9.961, 8.891], [6.442, 9.403, 8.618]]}}, "run_times": ["melt and quench on the learned potential PET-MAD-S 1.6, 6 runs (102 atoms): 4,346 to 5,579 s each on 4 vCPUs (AMD EPYC, Intel Xeon).", "r²SCAN+rVV10 relaxation in VASP, 6 runs (102 atoms): 339 to 941 s each on 16 vCPUs (AMD EPYC, Intel Xeon).", "r²SCAN response to a field in VASP, 4 runs (102 atoms): 1,287 to 1,973 s each on 16 vCPUs (AMD EPYC, Intel Xeon).", "r²SCAN+rVV10 force constants in VASP, 4 runs (102 atoms): 701 to 1,184 s each on 16 vCPUs (AMD EPYC, Intel Xeon).", "r²SCAN+rVV10 elastic constants in VASP, 6 runs (102 atoms): 1,167 to 2,164 s each on 16 vCPUs (AMD EPYC, Intel Xeon).", "HSE06 levels in VASP, 4 runs (102 atoms): 243 to 456 s each on 16 vCPUs (AMD EPYC, Intel Xeon).", "r²SCAN optical spectrum in VASP, 4 runs (102 atoms): 663 to 1,108 s each on 16 vCPUs (AMD EPYC, Intel Xeon)."]}